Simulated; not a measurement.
{"formula": "Y2Au4Zn3Al", "space_group": "P-4m2", "property": "orbital make-up of the electronic states", "method": {"name": "r²SCAN, with Löwdin's projections of the states", "program": "our DFT code", "known_error": "In our tests on 61 crystals, our DFT code and VASP agreed within 0.05 eV on a centre and 1 point on a share nine times in ten, but another choice of orbitals often changes a share by 10 to 60% of itself, and typically moves a centre by 0.1 eV, or by 0.3 for an early metal's d and 0.7 for a metal's p."}, "notes": ["Our DFT code projects the states on free atoms' orbitals, made orthogonal by Löwdin's method, and our own script averages over energy, so counts and shares are approximate.", "A shell's centre is the mean energy of the middle 80% of its filled states, over all its element's atoms, and its marks are the means around their 10% and 90% points. Its count includes its share of the bonds, so a formally empty shell has one too.", "In our tests against measurement (in arXiv:1505.05245 and arXiv:2007.11150), r²SCAN put the d states of Zn and Cd 1.6 to 3.2 eV too high.", "Energies are from the Fermi level, and states are counted down to −12 eV, or −17 for Y 4d, Zn 3d and Al 3p. A shell may have gaps between its marks, so its centre is a mean and needn't be a level. Weight in a distant band can pull a mark far out, and the centre too.", "Densities of states are of both spins, and are converged to about 5%, except beside narrow peaks and in dips. Those at the Fermi level are averaged over about 0.1 eV, so beside a steep edge they take in its tail.", "The rest of the states lies in shells that aren't named, such as most elements' outer s, or in no orbital, as between the atoms. Most metals' empty p shells aren't projected on, so their neighbours' counts and shares take in part of that weight.", "The d shell of Y is wide enough to take in part of the neighbours' states, so its weight in the filled states and at the Fermi level can be too high.", "These states are calculated without spin–orbit coupling, which would split Au 5d."], "values": {"filled_shells": {"Y 4d": {"electrons_per_atom": 2.2, "centre_eV": -2.36, "lower_mark_eV": -6.5, "upper_mark_eV": -0.2}, "Au 5d": {"electrons_per_atom": 9.7, "centre_eV": -5.12, "lower_mark_eV": -6.8, "upper_mark_eV": -3.7}, "Zn 3d": {"electrons_per_atom": 10.0, "centre_eV": -7.53, "lower_mark_eV": -7.8, "upper_mark_eV": -6.3}, "Al 3p": {"electrons_per_atom": 2.8, "centre_eV": -3.21, "lower_mark_eV": -7.2, "upper_mark_eV": -0.4}}, "states_at_the_fermi_level_per_eV_per_atom": 0.47, "mean_states_per_eV_per_atom_in_ranges_from_the_fermi_level": {"−1.5 to 0 eV": 0.45, "−0.3 to 0 eV": 0.49, "0 to 0.3 eV": 0.47, "0 to 1.5 eV": 0.43}, "shares_at_the_fermi_level_percent": {"Y 4d": 44, "Al 3p": 13, "Au 5d": 7, "Zn 3d": 1, "the rest": 35}, "states_at_the_fermi_level_per_eV_per_atom_of_its_element": {"Y 4d": 1.02, "Au 5d": 0.079, "Zn 3d": 0.011, "Al 3p": 0.63}}, "structure": {"cell": {"a": 4.205, "c": 10.942}, "sites": [["Y", "2g", 0, 0.5, 0.2537], ["Au", "1a", 0, 0, 0], ["Au", "1b", 0.5, 0.5, 0], ["Au", "2g", 0, 0.5, 0.637], ["Zn", "1c", 0.5, 0.5, 0.5], ["Zn", "2g", 0, 0.5, 0.8636], ["Al", "1d", 0, 0, 0.5]], "relaxed_in": "r²SCAN", "starting_structure": "a calculated one from the Alexandria database"}, "ground_state": {"method": "r²SCAN", "program": "our DFT code", "energy_above_hull_meV_per_atom": 56, "magnetic_order": "none"}, "notes_on_the_results": {"notes": ["Within 1.5 eV of the Fermi level the density of states, per eV and atom and averaged over about 0.1 eV, is highest (0.52) at +0.35 eV. Within 1.5 eV of the Fermi level it is lowest (0.32) at the lower end of that range."]}, "run_times": {"this_property": ["Our DFT code, r²SCAN single point with density of states (10 atoms, 324 k-points, 1,536-point k-mesh for the density of states): 32 s on 16 vCPUs (AMD EPYC)."]}}